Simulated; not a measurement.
{"formula": "RuRhPd2", "space_group": "R3m", "property": "optical response and colour of a metal", "method": {"name": "r²SCAN", "program": "dft", "known_error": "In our tests on 21 metals, its reflectance near 633 nm missed the measured one by 4 percentage points in the median, but by 19 to 28 in copper, TiN and AuAl₂, and in an earlier test by 38 in VN."}, "notes": ["The spectrum is that of independent particles, without local fields or spin–orbit coupling. The free electrons' damping isn't calculated, but taken as 0.1 eV. The transitions between bands are smeared by 0.1 eV, and their lifetimes, which would smooth peaks and dips, are left out.", "A reflectance is a flat surface's at normal incidence, and the colour is that of its mirror reflection in daylight. They and ε are means over polarisations. The film is free-standing and has that mean ε, and the sunlight is AM1.5G. The sphere is far smaller than the wavelength, and a value for a range is a mean over photon energy.", "The lowest plasmon is taken as the first energy at which ε₁ rises through zero with an ε₂ under 2, or under 5 if that zero is sharp. The strongest peak of energy loss can lie far higher. Over 8 eV ε₁ often grazes zero, so the plasmon can be many eV wide, and another zero could have counted. Its energy hasn't been tested against measurement."], "values": {"unscreened_plasma_energy_of_free_electrons_eV": 6.3, "least_unscreened_plasma_energy_over_polarisations_eV": 5.79, "polarisation_of_plasmon_and_onset": "across c", "lowest_plasmon_eV": 8.98, "interband_onset_eV": null, "reflectance_percent": {"450 nm": 71, "550 nm": 73, "633 nm": 73, "650 nm": 74}, "permittivity_at_633_nm": {"ε1": -19, "ε2": 34}, "interband_ε2": {"0.5 eV": 154, "0.75 eV": 89, "1 eV": 73, "1.25 eV": 54, "1.5 eV": 43, "2 eV": 34, "3 eV": 19, "5 eV": 4.8}, "plasmonic_quality_−ε1/ε2_at_633_nm": 0.56, "colour_CIELAB": {"L*": 88, "a*": 0, "b*": 2, "C*": 2}, "sunlight_absorbed_by_an_opaque_piece_percent": 24, "daylight_through_a_10_nm_film_percent": 11, "width_of_hyperbolic_range_eV": 0.0, "absorption_of_a_small_sphere_in_water_um2_per_um3": {"400 to 700 nm": 8.3, "700 to 1350 nm": 2.3}, "mean_interband_ε2_from_800_to_2500_nm": 76}, "structure": {"cell": {"a": 2.736, "c": 26.412}, "sites": [["Ru", "3a", 0, 0, 0], ["Rh", "3a", 0, 0, 0.2559], ["Pd", "3a", 0, 0, 0.4165], ["Pd", "3a", 0, 0, 0.8371]], "relaxed_in": "r²SCAN", "starting_structure": "a calculated one from the Alexandria database"}, "ground_state": {"method": "r²SCAN", "program": "dft", "energy_above_hull_meV_per_atom": 70, "magnetic_order": "none"}, "notes_on_the_results": {"notes": ["The free electrons' plasma energy is 6.30 eV (6.5 across c and 5.8 along c). The plasmon is given for light polarised across c, where the crystal conducts best. With the transitions between bands, the lowest plasmon lies at 8.98 eV, where that polarisation's ε₁ rises through zero and ε₂, with the free electrons' part, is 1.6.", "For light polarised across c, the ε₂ of the transitions between bands is already over 1 at 0.3 eV, the lowest energy that is looked at, so no onset is given. A clear window, in which it stays under 1 just above the plasmon, is looked for only where the plasmon lies under 5 eV.", "At 633 nm, depending on the polarisation, it reflects 71% across c and 78% along c, a contrast of 7 points.", "The absorption of a small sphere of it in water has no strong, clear peak between 0.5 and 5 eV, but rises to 84 μm² per μm³ by 5 eV. The sphere's plasmon needs ε₁ near −3.5 and a small ε₂."]}, "run_times": {"this_property": ["r²SCAN single point with independent-particle optics (4 atoms, 1,024 k-points, 77 bands, k·p interpolation between the k-points): 2.2 min on 4 vCPUs (Intel Xeon)."]}}